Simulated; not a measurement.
{"formula": "V3Cr2Mn", "space_group": "P4/mmm", "property": "magnetic ordering temperature, exchange couplings and magnons", "method": {"name": "r²SCAN linear response, with a classical Monte Carlo", "program": "The DFT code and UppASD 6.0.2"}, "notes": ["The spins are turned slightly, with all the electrons free to relax, and the energy is mapped on E = −Σ J e·e over pairs of unit vectors, so a positive J favours parallel spins.", "The Curie–Weiss temperature is much rougher than an ordering temperature, and can have the wrong sign where couplings compete.", "A coupling's neighbours are the number of such pairs that an atom of its first site has, on average.", "An element's sites are numbered as they come in the structure.", "The remaining notes are on the crystal's structure and ground state.", "r²SCAN puts the magnetic metals Cr, Fe and Co too low in energy beside many of their compounds, so one that has been made can seem unstable, most of all where that element is among its competing phases.", "r²SCAN can give a metal moments that are too large, or that the real one lacks, and can choose the wrong order."], "caution": "Some of these results are doubtful; see the notes after them.", "structure": {"cell": {"a": 2.944, "c": 8.814}, "sites": [["V", "1a", 0, 0, 0], ["V", "2g", 0, 0, 0.3325], ["Cr", "2h", 0.5, 0.5, 0.168], ["Mn", "1d", 0.5, 0.5, 0.5]], "relaxed_in": "r²SCAN", "starting_structure": "a calculated one from the Open Quantum Materials Database"}, "values": {"curie_temperature_K": 1660, "mean_field_temperature_K": 2500, "curie_weiss_temperature_K": -4800, "model_keeps_the_order": true, "magnon_bandwidth_meV": 823, "spin_wave_stiffness_meV_Å2": 3760, "exchange_stiffness_pJ_per_m": 27, "mean_spins_with_what_they_induce_μB": {"V1": 1.24, "V2": 1.61, "Cr": 1.87, "Mn": 2.1}, "chief_couplings": [{"pair": "V2–Cr", "distance_Å": 2.54, "neighbours": 4, "spins": "opposed", "J_meV": -113.3}, {"pair": "V2–Mn", "distance_Å": 2.55, "neighbours": 4, "spins": "opposed", "J_meV": -124.9}, {"pair": "V1–Cr", "distance_Å": 2.55, "neighbours": 8, "spins": "opposed", "J_meV": -77.9}, {"pair": "Cr–Mn", "distance_Å": 2.93, "neighbours": 1, "spins": "parallel", "J_meV": -18.7}, {"pair": "Cr–Mn", "distance_Å": 4.15, "neighbours": 4, "spins": "parallel", "J_meV": -14.8}, {"pair": "V1–V2", "distance_Å": 2.93, "neighbours": 2, "spins": "parallel", "J_meV": -41.9}, {"pair": "V1–V1", "distance_Å": 2.94, "neighbours": 4, "spins": "parallel", "J_meV": -33.2}, {"pair": "V2–V2", "distance_Å": 2.95, "neighbours": 4, "spins": "parallel", "J_meV": -44.1}, {"pair": "V2–V2", "distance_Å": 2.95, "neighbours": 1, "spins": "parallel", "J_meV": -30.8}, {"pair": "Mn–Mn", "distance_Å": 2.94, "neighbours": 4, "spins": "parallel", "J_meV": -34.4}]}, "ground_state": {"method": "r²SCAN", "program": "dft", "energy_above_hull_meV_per_atom": 15, "magnetic_order": "ferrimagnetic"}, "notes_on_the_results": {"notes": ["In this calculation it is a metal.", "All of one atom's couplings add up to: V1 +384, V2 +666, Cr +639, Mn +733 meV. In such a sum each counts as positive where it favours this order. The model fades them out between 12 and 24 Å, and each sum is of the faded ones, though the chief couplings are given whole. In the model, parallel spins lie 935 meV per spin above this order, with the structure held.", "In the model this order is stable against every small turn, so no spiral, canting or other order lies lower.", "Couplings that oppose this order cancel 38% of those that favour it. The Monte Carlo's figure is sensitive to errors in that share. In a ferrimagnet the Curie–Weiss temperature describes only the susceptibility far above the transition, and says little about the transition itself.", "The magnons are from linear spin-wave theory without anisotropy. The higher magnons would be broadened by the electrons' spin flips.", "The response is on a k-mesh of 1,152 points, with a smearing of 0.1 eV.", "A metal's distant couplings converge slowly. In our test on 142 metals of up to 16 atoms, by the force theorem, a k-mesh 1.5 times as fine, with the couplings faded out by 36 Å, changed the mean-field temperature by a median 1%. It changed those stiffnesses and magnon speeds that we would give as values by a median 3%, and one in ten by over 14%, and it reversed the order's stability against small turns in 9 of the metals."]}, "run_times": {"this_property": ["r²SCAN single point (6 atoms, 243 k-points, spin-polarised, light settings): 10 s on 4 vCPUs (AMD EPYC).", "r²SCAN single point with exchange couplings (6 atoms, 1,152 k-points, spin-polarised): 15 min on 8 vCPUs (Intel Xeon).", "UppASD, classical Heisenberg Monte Carlo temperature scan with the model's ground state and spin waves (6 spins and 13,716 couplings per cell, supercells of some thousands of spins): 21 min on 4 vCPUs (AMD EPYC).", "Together these used 3.4 vCPU-hours."]}}